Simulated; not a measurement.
{"formula": "Sr2CuRuO6", "space_group": "I4/m", "property": "plasma frequency and Fermi velocity", "method": {"name": "r²SCAN+U (U = 3 eV on Cu)", "program": "The DFT code and BoltzTraP2 26.3.1", "known_error": "In our tests on 28 metals, its plasma frequencies missed the measured ones by 13% in the median and were mostly too high, most of all in the magnets Fe and FeSn, at 1.7 and 2.6 times the measured."}, "notes": ["BoltzTraP2 interpolated the bands from 242 irreducible k-points. The sums over the Fermi surface are at 300 K, without spin–orbit coupling. The plasma frequency is Drude's, unscreened. All electrons are taken to have one mean free path λ, which isn't calculated. Correlations that make electrons heavier are left out.", "These figures depend on the U, and this method can leave a real Mott insulator metallic.", "These are the figures of the magnetic order that is given, and can change much with that order.", "The remaining notes are on the crystal's structure and ground state.", "r²SCAN+U can choose the wrong magnetic order, or give one to a crystal that really has none.", "With a U, an order of the d orbitals can distort a crystal far more than it really does."], "caution": "The crystal's structure or ground state is in some doubt; see the notes after the results.", "values": {"plasma_frequency_eV": 1.46, "rms_fermi_velocity_1e5_m_per_s": 1.43, "resistivity_times_mean_free_path_1e-16_ohm_m2": 36.1, "lowest_plasma_frequency_eV": 1.29, "highest_plasma_frequency_eV": 1.53, "resistivity_times_mean_free_path_along_best_axis_1e-16_ohm_m2": 34.8, "resistivity_times_mean_free_path_along_worst_axis_1e-16_ohm_m2": 39.0, "spin_polarisation_of_current_percent": 100}, "structure": {"cell": {"a": 5.344, "c": 8.506}, "sites": [["Sr", "4d", 0, 0.5, 0.25], ["Cu", "2a", 0, 0, 0], ["Ru", "2b", 0, 0, 0.5], ["O", "4e", 0, 0, 0.2728], ["O", "8h", 0.1992, 0.3076, 0]], "relaxed_in": "r²SCAN+U (U = 3 eV on Cu)", "starting_structure": "a calculated one from the Open Quantum Materials Database"}, "ground_state": {"method": "r²SCAN+U", "program": "dft", "energy_above_hull_meV_per_atom": 15, "magnetic_order": "ferrimagnetic"}, "notes_on_the_results": {"notes": ["The plasma frequency is 1.53 eV in the ab plane and 1.29 along c, with a root mean square of 1.46.", "The resistivity times λ is 34.8 × 10⁻¹⁶ Ω m² in the ab plane and 39.0 along c, with a harmonic mean of 36.1.", "The mean plasma frequency is 1.46 eV for the majority spin and 0.00 eV for the minority spin, which add in squares. In these sums the two spins have 0.48 and 0.00 states per eV and atom. With one relaxation time, the current's spin polarisation is 100%, in favour of the majority spin.", "The remaining notes are on the crystal's structure and ground state.", "The crystal's relaxation began in space group R-3 with 10 atoms in the primitive cell, and didn't keep that symmetry, though it ended within 0.03 Å of some that it had lacked.", "The Cu and Ru ions lie on a symmetry axis and, by a rough count from the net moment, may have their d level partly filled, and no run started from a Jahn–Teller distortion that alternates from ion to ion. So r²SCAN+U could have missed a gap that needs such a distortion, or an order of the orbitals or charges.", "The crystal comes out as a metal with its U, which suits insulators: a U favours moments, and an order of charges or orbitals that would open a gap can be missed.", "The ground state leaves out spin–orbit coupling, which is strong on Ru, and can change or remove the moments, and with them the order and any gap."]}, "run_times": {"this_property": ["r²SCAN+U single point with band energies, 3 runs (10 atoms, 9×9×9 k-mesh, spin-polarised): from 17 s (bands at 87 k-points) to 33 s (bands at 320 k-points) on 16 vCPUs (AMD EPYC), summing to 74 s.", "BoltzTraP2, band interpolation and Boltzmann transport, 2 runs (10 atoms, 5 bands): 3 s (87 irreducible k-points) and 3 s (242 irreducible k-points) on 4 vCPUs (Intel Xeon).", "Together these used 20 vCPU-minutes."]}}